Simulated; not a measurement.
{"formula": "Fe5Si", "space_group": "P-3m1", "property": "electric field gradients and quadrupole couplings", "method": {"name": "r²SCAN", "program": "dft", "known_error": "In our tests on 74 crystals, none a known magnet or with a U, 83 quadrupole couplings lay typically 10% from the measured ones, but small ones can be far off, and in four salts with nearly degenerate d orbitals Fe's Mössbauer splittings were mostly 1.6 to 3 times too large."}, "notes": ["The gradients are for atoms at rest. Vzz is the tensor's principal value of largest size. A site's number counts its element's sites in the structure's order.", "The gradients are those of the magnetic state, whose order, uneven filling of the orbitals or slight distortion can give a site a gradient or an asymmetry that the structure's symmetry forbids. Where it makes a site's atoms differ, the largest is given.", "The remaining notes are on the crystal's structure and ground state.", "r²SCAN puts the magnetic metals Cr, Fe and Co too low in energy beside many of their compounds, so one that has been made can seem unstable, most of all where that element is among its competing phases.", "r²SCAN can give a metal moments that are too large, or that the real one lacks, and can choose the wrong order."], "caution": "Some of these results are doubtful; see the notes after them.", "values": {"sites": {"Fe1": {"Vzz_1e21_V_per_m2": 4.91, "asymmetry": 0.0, "Vzz_axis": "along c (towards a neighbouring Si)"}, "Fe2": {"Vzz_1e21_V_per_m2": 0.28, "asymmetry": 0.0, "Vzz_axis": "along c (towards a neighbouring Fe)"}, "Fe3": {"Vzz_1e21_V_per_m2": -0.84, "asymmetry": 0.0, "Vzz_axis": "along c (towards a neighbouring Fe)"}, "Si": {"Vzz_1e21_V_per_m2": 0.07, "asymmetry": 0.0}}}, "structure": {"cell": {"a": 4.006, "c": 4.949}, "sites": [["Fe", "1a", 0, 0, 0], ["Fe", "2d", "1/3", "2/3", 0.1762], ["Fe", "2d", "1/3", "2/3", 0.6751], ["Si", "1b", 0, 0, 0.5]], "relaxed_in": "r²SCAN", "starting_structure": "a calculated one from the Alexandria database"}, "ground_state": {"method": "r²SCAN", "program": "dft", "energy_above_hull_meV_per_atom": 1, "magnetic_order": "ferromagnetic"}, "notes_on_the_results": {"notes": ["By Löwdin's projections, Fe1's d orbitals hold 6.77 electrons, and dxy + dx²−y² − (dxz + dyz)/2 − dz² is +0.15, with z along the axis of Vzz; Fe2's d orbitals hold 6.79 electrons, and dxy + dx²−y² − (dxz + dyz)/2 − dz² is +0.01, with z along the axis of Vzz; Fe3's d orbitals hold 6.87 electrons, and dxy + dx²−y² − (dxz + dyz)/2 − dz² is 0.00, with z along the axis of Vzz. These counts move charge from anions to cations, so they compare only between sites with like neighbours, and to about 0.03 electron. A positive imbalance makes Vzz more positive, but uneven p orbitals, which aren't counted, often outweigh it.", "At Si, a coarser mesh of k-points may change the gradient by up to a quarter, or by 0.04 × 10²¹ V/m² where it is small."]}, "run_times": {"this_property": ["r²SCAN single point with electric field gradients, 2 runs (6 atoms, spin-polarised): 32 s (3,159 k-points) and 54 s (6,174 k-points) on 16 vCPUs (AMD EPYC).", "r²SCAN single point (6 atoms, 1,152 k-points, spin-polarised): 38 s on 4 vCPUs (AMD EPYC).", "Together these used 25 vCPU-minutes."]}}